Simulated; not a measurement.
{"formula": "C5H10Ag2N4S2", "space_group": "P2/c", "property": "electric field gradients and quadrupole couplings", "method": {"name": "r²SCAN+rVV10", "program": "dft", "known_error": "In our tests on 74 crystals, 83 quadrupole couplings of various elements lay typically 10% from the measured ones, and within 25% four times in five, though small ones can be far off."}, "notes": ["The gradients are for atoms at rest. Vzz is the tensor's principal value of largest size. A coupling is the size of eQVzz/h, for the isotope's tabulated quadrupole moment Q (Stone, IAEA, INDC(NDS)-0833, 2021). A site's number counts its element's sites in the structure's order.", "Our tests had no ²H, and no ¹⁴N in a molecule. Where water or a CH₃, NH₃ or NH₄ group turns, a measured coupling is an average, and can be far smaller.", "The remaining notes are on the crystal's structure and ground state.", "r²SCAN+rVV10 puts Cu's and Ag's filled d levels too high, so such a compound's gap is typically 0.6 to 1.1 eV too narrow, and can close."], "values": {"sites": {"Ag": {"Vzz_1e21_V_per_m2": -15.2, "asymmetry": 0.16}, "C1": {"Vzz_1e21_V_per_m2": -0.38, "asymmetry": 0.09}, "C2": {"Vzz_1e21_V_per_m2": -3.05, "asymmetry": 0.05}, "C3": {"Vzz_1e21_V_per_m2": 2.82, "asymmetry": 0.32}, "N1": {"Vzz_1e21_V_per_m2": -3.18, "asymmetry": 0.05, "Vzz_axis": "towards a neighbouring C", "isotope": "14N", "quadrupole_coupling_size_MHz": 1.57, "highest_NQR_line_MHz": 1.2}, "N2": {"Vzz_1e21_V_per_m2": -6.32, "asymmetry": 0.31, "Vzz_axis": "at 65° to the line to its nearest atom, an H", "isotope": "14N", "quadrupole_coupling_size_MHz": 3.12, "highest_NQR_line_MHz": 2.58}, "H1": {"Vzz_1e21_V_per_m2": 2.66, "asymmetry": 0.04, "isotope": "2H", "quadrupole_coupling_size_MHz": 0.184, "highest_NQR_line_MHz": 0.14}, "H2": {"Vzz_1e21_V_per_m2": 2.7, "asymmetry": 0.06, "isotope": "2H", "quadrupole_coupling_size_MHz": 0.186, "highest_NQR_line_MHz": 0.142}, "H3": {"Vzz_1e21_V_per_m2": 3.33, "asymmetry": 0.1, "isotope": "2H", "quadrupole_coupling_size_MHz": 0.23, "highest_NQR_line_MHz": 0.178}, "H4": {"Vzz_1e21_V_per_m2": 2.67, "asymmetry": 0.05, "isotope": "2H", "quadrupole_coupling_size_MHz": 0.184, "highest_NQR_line_MHz": 0.141}, "H5": {"Vzz_1e21_V_per_m2": 3.52, "asymmetry": 0.1, "isotope": "2H", "quadrupole_coupling_size_MHz": 0.243, "highest_NQR_line_MHz": 0.188}, "S": {"Vzz_1e21_V_per_m2": 20.3, "asymmetry": 0.17, "isotope": "33S", "quadrupole_coupling_size_MHz": 34.1, "highest_NQR_line_MHz": 17.2}}}, "structure": {"cell": {"a": 5.809, "b": 6.371, "c": 14.081, "beta": 92.18}, "sites": [["Ag", "4g", 0.3997, 0.2178, 0.0407], ["C", "2e", 0, 0.365, 0.25], ["C", "4g", 0.1102, 0.2158, 0.5694], ["C", "4g", 0.1735, 0.2351, 0.3084], ["N", "4g", 0.0657, 0.254, 0.9704], ["N", "4g", 0.3249, 0.3689, 0.3692], ["H", "4g", 0.0935, 0.4679, 0.2022], ["H", "4g", 0.0866, 0.1252, 0.3546], ["H", "4g", 0.225, 0.4516, 0.4141], ["H", "4g", 0.2803, 0.1423, 0.2619], ["H", "4g", 0.3997, 0.4813, 0.3292], ["S", "4g", 0.357, 0.1659, 0.6248]], "relaxed_in": "r²SCAN+rVV10", "starting_structure": "a measured one from the Crystallography Open Database"}, "ground_state": {"method": "r²SCAN+rVV10", "program": "dft", "energy_above_hull_meV_per_atom": 178, "magnetic_order": "none"}, "notes_on_the_results": {"notes": ["By Löwdin's projections, N1's p orbital along the axis of Vzz holds 1.44 electrons, and the two across it 1.25 each on average; N2's p orbital along the axis of Vzz holds 1.68 electrons, and the two across it 1.27 each on average. These counts move charge from anions to cations, so they compare only between sites with like neighbours, and to about 0.03 electron. In our tests such counts followed large changes of a gradient, but not always those of about 10%."]}, "run_times": {"this_property": ["r²SCAN+rVV10 single point with electric field gradients (46 atoms, 72 k-points): 15 s on 16 vCPUs (AMD EPYC).", "r²SCAN+rVV10 single point (46 atoms, 72 k-points): 28 s on 16 vCPUs (AMD EPYC).", "Together these used 11 vCPU-minutes."]}}